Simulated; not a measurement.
{"formula": "Na2AsS3", "space_group": "C2/m", "property": "Bader charges", "method": {"name": "r²SCAN, with Bader's analysis of the density", "program": "our DFT code", "known_error": "In our tests on over 100 crystals, our DFT code's and VASP's mean charges of an element differed by 0.01 e in the median, and by about 0.3 e at most, in perchlorates, where our DFT code's match a calculation with all the electrons."}, "notes": ["A Bader charge is not an oxidation state: in a salt it's usually smaller, and in an alloy it also counts how the atoms share the space.", "Our own script averages the atoms' charges, and gives any maximum of the density on a bond between two like atoms of a non-metal or metalloid to those atoms.", "The remaining notes are on the crystal's structure and ground state.", "The gap in r²SCAN is typically 20 to 30% too narrow, by our tests."], "values": {"mean_charges_e": {"Na": 0.87, "As": 0.97, "S": -0.9}, "mean_basin_volumes_Å3": {"Na": 9.7, "As": 15.4, "S": 35.8}}, "structure": {"cell": {"a": 6.803, "b": 11.418, "c": 7.703, "beta": 106.31}, "sites": [["Na", "4g", 0, 0.1625, 0], ["Na", "4h", 0, 0.3146, 0.5], ["As", "4i", 0.4427, 0, 0.8321], ["S", "4i", 0.2834, 0, 0.2562], ["S", "8j", 0.2307, 0.3409, 0.2369]], "relaxed_in": "r²SCAN", "starting_structure": "a calculated one, made by putting other elements into a structure from the Materials Project or the Crystallography Open Database and relaxing it with the learned potential PET-OMat"}, "ground_state": {"method": "r²SCAN", "program": "our DFT code", "energy_above_hull_meV_per_atom": 11, "magnetic_order": "none"}, "run_times": {"this_property": ["Our DFT code, r²SCAN single point with Bader charges (12 atoms, 180 k-points): 12 s on 16 vCPUs (Intel Xeon)."]}}